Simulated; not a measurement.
{"material": "amorphous Al₂Sr₂O₅ on 4H-SiC", "family": "amorphous insulators on GaN and silicon carbide", "design": {"channel": "4H-SiC", "host": "Sr", "guest": "Al", "share": 0.5, "nitrogen": 0}, "what": "one cell of amorphous Al₂Sr₂O₅", "formula": "Al24Sr24O60", "method": "Quenched from the melt with the learned potential PET-MAD, which also gave the vibrations, and relaxed with its cell in r²SCAN (our DFT code). The gap with vibrations is from one snapshot, so its difference from the gap at rest is noisy. A gap is at Γ. It passes over one filled level for every 20 anions, and up to as many empty ones that are spread over fewer than ten atoms. Our DFT code is version 0.2.0, and VASP is version 6.6.1, in our patched build r10. PET-MAD gives forces in two ways, as the gradient of its energy and by a quicker direct prediction, which needn't agree with it. This cell was quenched with the gradient, and the glasses in the method's own check against measurements with the direct forces. The optical permittivity is from r²SCAN in VASP.", "check_against_measurements": {"summary": "Barriers for holes were compared with 18 photoemission values from three groups, mostly of simple oxides on GaN. A change of insulator within one group's values was 0.63 eV off, against 1.03 eV for predicting no change, but among the metal oxides alone it was hardly better than predicting no change. Barriers for electrons failed the same check (1.6 eV off, no better than no change), and oxynitrides, the interface's own dipole and the other properties are unchecked.", "properties": {"barrier for holes": {"bar": "missed, with an error in a change of 0.63 eV, where 0.5 was allowed and predicting no change gives 1.03", "least_change_taken_as_resolved": "0.65 eV"}}, "failed": {"barrier for electrons": "an error in a change of 1.63 eV, against a bar of 0.50 and 1.60 for predicting no change"}}, "known_limit": "Against 12 measured cases on GaN and SiC, ten of this method's conduction edges were within about 0.8 eV, as often high as low. MgO's was about 3 eV too low, and that of an oxide of Al and Ti 1.5 eV too high. So a change in the barrier for electrons between insulators was no better than predicting none.", "caveats": ["By our own rule, a cell is partly crystallised if its cations' strongest Bragg peak is over half a perfect crystal's. Glassy ones have 0.15 to 0.4 of it, and some lie between.", "The hybrid's gaps of these glasses can miss those of real films by about 2 eV either way. Silica's is 9.9 eV against a measured 8.9 (Afanas'ev and Stesmans, 2000), and MgO's barriers on GaN are 2.3 eV for holes and 0.1 for electrons, against a measured 1.2 and 2.8 (Supardan and colleagues, 2019)."], "quench_ps": 13.8, "partly_crystallised": false, "density_g_cm3": 3.55, "optical_permittivity_zz": 2.768, "gap_ev": {"r2scan": 3.429, "hse06": 4.449, "dielectric_dependent_pbe0": 6.156, "dielectric_dependent_pbe0_with_vibrations": 5.861}, "cations": {"Al": {"anions_around": 4.0, "median_bond_angstrom": 1.766}, "Sr": {"anions_around": 5.667, "median_bond_angstrom": 2.541}}, "largest_force_left_ev_angstrom": 0.039, "structure_from_learned_potential": {"lattice_angstrom": [[12.067, 0.0, 0.0], [0.0, 12.067, 0.0], [0.0, 0.0, 12.067]], "sites_fractional": [["O", 0.7184, 0.7166, 0.6515], ["Al", 0.7469, 0.1306, 0.4054], ["O", 0.3315, 0.7617, 0.6183], ["O", 0.2729, 0.182, 0.5296], ["Al", 0.9183, 0.3505, 0.1412], ["Al", 0.6981, 0.9341, 0.2268], ["O", 0.1882, 0.3128, 0.7171], ["Sr", 0.3595, 0.2668, 0.1721], ["Al", 0.3514, 0.7947, 0.0076], ["O", 0.8605, 0.1784, 0.483], ["O", 0.6476, 0.1108, 0.5138], ["Sr", 0.5596, 0.3669, 0.3922], ["Al", 0.0163, 0.5606, 0.7778], ["Sr", 0.669, 0.2346, 0.1193], ["O", 0.858, 0.2575, 0.0471], ["O", 0.2359, 0.3306, 0.3384], ["Al", 0.1876, 0.7447, 0.2495], ["Al", 0.3508, 0.5357, 0.9481], ["O", 0.0148, 0.4292, 0.0688], ["O", 0.6825, 0.8366, 0.8646], ["O", 0.7191, 0.2464, 0.3192], ["O", 0.3945, 0.3923, 0.5142], ["O", 0.5571, 0.3339, 0.8427], ["O", 0.28, 0.7045, 0.359], ["O", 0.0217, 0.9457, 0.8106], ["Al", 0.0424, 0.3044, 0.708], ["Sr", 0.2764, 0.4946, 0.6465], ["Sr", 0.3604, 0.967, 0.6146], ["O", 0.0402, 0.0102, 0.443], ["O", 0.5688, 0.9646, 0.6948], ["O", 0.7788, 0.8141, 0.2022], ["O", 0.2791, 0.896, 0.9339], ["O", 0.6018, 0.686, 0.4063], ["Al", 0.8594, 0.3075, 0.552], ["Sr", 0.4151, 0.0283, 0.3265], ["Sr", 0.8676, 0.7905, 0.7963], ["Sr", 0.9397, 0.0348, 0.6174], ["O", 0.3991, 0.2143, 0.7392], ["O", 0.9137, 0.8347, 0.6045], ["O", 0.5292, 0.3752, 0.1926], ["Sr", 0.9259, 0.8774, 0.3342], ["O", 0.087, 0.6501, 0.2128], ["Al", 0.1597, 0.9719, 0.3723], ["Sr", 0.1325, 0.4641, 0.2421], ["O", 0.3491, 0.27, 0.9633], ["O", 0.1288, 0.1124, 0.9562], ["O", 0.9638, 0.3088, 0.2765], ["O", 0.5708, 0.883, 0.2824], ["Sr", 0.1588, 0.3372, 0.937], ["Al", 0.6141, 0.9791, 0.5583], ["O", 0.7097, 0.8855, 0.4915], ["Sr", 0.8493, 0.4403, 0.9251], ["Al", 0.7884, 0.779, 0.5473], ["Al", 0.5221, 0.9803, 0.0545], ["O", 0.5429, 0.0258, 0.9159], ["O", 0.952, 0.6098, 0.657], ["Al", 0.3332, 0.2839, 0.4384], ["Sr", 0.5535, 0.7235, 0.7504], ["O", 0.2223, 0.0709, 0.7323], ["Al", 0.5915, 0.4613, 0.8984], ["O", 0.0029, 0.319, 0.5716], ["O", 0.6555, 0.5561, 0.8136], ["Sr", 0.8937, 0.1058, 0.9245], ["Sr", 0.7657, 0.6201, 0.2955], ["O", 0.4109, 0.0553, 0.1139], ["O", 0.0005, 0.4143, 0.7946], ["O", 0.122, 0.7238, 0.5326], ["Sr", 0.199, 0.9874, 0.108], ["Al", 0.8279, 0.3458, 0.3274], ["O", 0.279, 0.772, 0.1347], ["O", 0.7546, 0.0586, 0.7944], ["Al", 0.5921, 0.8266, 0.4148], ["O", 0.3456, 0.6797, 0.9184], ["O", 0.6754, 0.4262, 0.0149], ["O", 0.7739, 0.0194, 0.3168], ["Al", 0.413, 0.3197, 0.843], ["Al", 0.643, 0.9707, 0.8252], ["Sr", 0.4554, 0.705, 0.2465], ["Al", 0.5776, 0.4811, 0.1099], ["Al", 0.2697, 0.2015, 0.6723], ["Al", 0.9845, 0.709, 0.5562], ["O", 0.5025, 0.9187, 0.4864], ["O", 0.1181, 0.8723, 0.2708], ["O", 0.2507, 0.4904, 0.0445], ["Sr", 0.1003, 0.6216, 0.0173], ["Al", 0.2543, 0.7669, 0.491], ["O", 0.4876, 0.8339, 0.0513], ["O", 0.8077, 0.411, 0.4553], ["Sr", 0.2041, 0.7835, 0.7763], ["O", 0.4898, 0.5174, 0.9938], ["O", 0.6545, 0.0092, 0.1107], ["O", 0.4379, 0.2196, 0.357], ["O", 0.2624, 0.9109, 0.4546], ["Al", 0.1044, 0.0656, 0.8204], ["Sr", 0.7634, 0.526, 0.6379], ["O", 0.3581, 0.4549, 0.824], ["O", 0.6095, 0.6068, 0.1695], ["O", 0.2164, 0.0759, 0.2886], ["Sr", 0.0837, 0.2085, 0.4065], ["O", 0.9383, 0.6216, 0.8879], ["O", 0.809, 0.4313, 0.2098], ["Sr", 0.6298, 0.2047, 0.7097], ["Sr", 0.3523, 0.0825, 0.9019], ["Sr", 0.6709, 0.747, 0.0403], ["O", 0.8734, 0.7005, 0.4532], ["O", 0.7794, 0.3269, 0.6696], ["O", 0.1526, 0.5972, 0.7946], ["O", 0.0104, 0.1718, 0.7651]]}, "structure_after_r2scan": {"lattice_angstrom": [[12.264, 0.414, 0.432], [0.414, 11.894, -0.156], [0.432, -0.156, 11.93]], "sites_fractional": [["O", 0.735, 0.7261, 0.6818], ["Al", 0.7261, 0.1148, 0.4303], ["O", 0.2653, 0.7168, 0.5784], ["O", 0.3084, 0.1781, 0.5085], ["Al", 0.9122, 0.3448, 0.1444], ["Al", 0.6805, 0.9056, 0.2772], ["O", 0.2033, 0.3246, 0.6808], ["Sr", 0.3745, 0.2729, 0.1473], ["Al", 0.3694, 0.803, 0.9948], ["O", 0.8111, 0.1663, 0.5341], ["O", 0.6026, 0.0994, 0.5165], ["Sr", 0.5563, 0.3858, 0.3636], ["Al", 0.0122, 0.5624, 0.7737], ["Sr", 0.6747, 0.1923, 0.1332], ["O", 0.849, 0.2629, 0.0438], ["O", 0.2376, 0.3419, 0.3301], ["Al", 0.1749, 0.7574, 0.2137], ["Al", 0.3394, 0.547, 0.9531], ["O", 0.0174, 0.4157, 0.0806], ["O", 0.6931, 0.8393, 0.8934], ["O", 0.7151, 0.2294, 0.3362], ["O", 0.394, 0.4034, 0.4939], ["O", 0.5629, 0.3441, 0.8546], ["O", 0.2518, 0.6677, 0.308], ["O", 0.1075, 0.946, 0.7525], ["Al", 0.0621, 0.3032, 0.6915], ["Sr", 0.2939, 0.5104, 0.642], ["Sr", 0.2637, 0.9564, 0.5842], ["O", 0.0975, 0.0197, 0.473], ["O", 0.5973, 0.0036, 0.739], ["O", 0.762, 0.7873, 0.2189], ["O", 0.3263, 0.9091, 0.908], ["O", 0.5977, 0.6565, 0.4809], ["Al", 0.8515, 0.3041, 0.5705], ["Sr", 0.4261, 0.0448, 0.3327], ["Sr", 0.8701, 0.7922, 0.7958], ["Sr", 0.9572, 0.037, 0.626], ["O", 0.4306, 0.2442, 0.7153], ["O", 0.907, 0.8443, 0.5966], ["O", 0.5536, 0.3562, 0.1586], ["Sr", 0.9344, 0.8326, 0.3118], ["O", 0.0594, 0.6866, 0.1898], ["Al", 0.1735, 0.9681, 0.3522], ["Sr", 0.1503, 0.4972, 0.2407], ["O", 0.3507, 0.2607, 0.9452], ["O", 0.131, 0.1079, 0.9501], ["O", 0.9477, 0.2732, 0.2714], ["O", 0.556, 0.8542, 0.3446], ["Sr", 0.1674, 0.3455, 0.9249], ["Al", 0.5828, 0.9808, 0.5951], ["O", 0.6752, 0.8758, 0.5248], ["Sr", 0.8335, 0.4118, 0.8889], ["Al", 0.7823, 0.7889, 0.5629], ["Al", 0.5318, 0.9775, 0.0734], ["O", 0.6003, 0.0522, 0.9643], ["O", 0.9856, 0.6206, 0.6464], ["Al", 0.3407, 0.2945, 0.419], ["Sr", 0.5553, 0.7657, 0.7732], ["O", 0.2704, 0.1001, 0.731], ["Al", 0.5718, 0.4869, 0.8897], ["O", 0.9947, 0.291, 0.5685], ["O", 0.5848, 0.5719, 0.7786], ["Sr", 0.9345, 0.1116, 0.9346], ["Sr", 0.7381, 0.6107, 0.3204], ["O", 0.4116, 0.0607, 0.1079], ["O", 0.0136, 0.4143, 0.7852], ["O", 0.0796, 0.7423, 0.4442], ["Sr", 0.2228, 0.0082, 0.0937], ["Al", 0.8192, 0.3262, 0.3355], ["O", 0.281, 0.7919, 0.1157], ["O", 0.8154, 0.0207, 0.8177], ["Al", 0.5612, 0.7988, 0.4798], ["O", 0.3593, 0.6848, 0.9075], ["O", 0.6734, 0.5042, 0.9895], ["O", 0.7682, 0.9912, 0.3488], ["Al", 0.4226, 0.3297, 0.8395], ["Al", 0.6839, 0.9807, 0.8556], ["Sr", 0.4335, 0.7331, 0.2447], ["Al", 0.5737, 0.4856, 0.1043], ["Al", 0.309, 0.2177, 0.6514], ["Al", 0.9763, 0.7127, 0.5393], ["O", 0.4738, 0.8902, 0.5782], ["O", 0.112, 0.8952, 0.2465], ["O", 0.2344, 0.5068, 0.047], ["Sr", 0.0491, 0.6008, 0.0147], ["Al", 0.2225, 0.7381, 0.4436], ["O", 0.498, 0.8313, 0.052], ["O", 0.8005, 0.3964, 0.4669], ["Sr", 0.2211, 0.7733, 0.7829], ["O", 0.469, 0.5151, 0.0077], ["O", 0.617, 0.9946, 0.183], ["O", 0.4485, 0.2359, 0.3257], ["O", 0.2786, 0.8696, 0.396], ["Al", 0.1462, 0.0752, 0.8057], ["Sr", 0.7122, 0.5415, 0.6198], ["O", 0.349, 0.4596, 0.8298], ["O", 0.5817, 0.5944, 0.2021], ["O", 0.2322, 0.0789, 0.2844], ["Sr", 0.1, 0.2148, 0.3918], ["O", 0.906, 0.6088, 0.8797], ["O", 0.8002, 0.4246, 0.2277], ["Sr", 0.6383, 0.2175, 0.6968], ["Sr", 0.4146, 0.0773, 0.8702], ["Sr", 0.6869, 0.713, 0.045], ["O", 0.8552, 0.6942, 0.4607], ["O", 0.7821, 0.3516, 0.6974], ["O", 0.1339, 0.6074, 0.821], ["O", 0.0408, 0.1765, 0.763]]}, "run_times": ["r²SCAN and HSE06 on the channel's crystal in our DFT code (8 atoms): 8 s on 16 vCPUs (Intel Xeon).", "melt and quench of the insulator on the channel with PET-MAD, 10 runs (288 atoms): 897 to 3,015 s each on 16 vCPUs (AMD EPYC, Intel Xeon).", "r²SCAN relaxation of the stack in our DFT code, 10 runs (384 atoms): 194 to 441 s each on 16 vCPUs (AMD EPYC, Intel Xeon).", "melt, quench and vibrations of the glass with PET-MAD, on its energy's gradient, 6 runs (108 atoms): 2,146 to 4,028 s each on 4 vCPUs (AMD EPYC, Intel Xeon).", "r²SCAN relaxation of the glass in our DFT code, 6 runs (108 atoms): 80 to 471 s each on 16 vCPUs (AMD EPYC, Intel Xeon).", "levels of the glass in our DFT code, once with HSE06 and twice with dielectric-dependent PBE0, 6 runs (108 atoms): 180 to 767 s each on 16 vCPUs (AMD EPYC, Intel Xeon)."]}